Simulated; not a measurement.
{"formula": "KNaPrTaO5", "space_group": "P4/nmm", "property": "phonon spectrum", "method": {"name": "harmonic phonons by finite displacements in r²SCAN", "program": "Our DFT code for the forces and phonopy 4.13 for the interpolation, with our own scripts for the force constants and sums", "known_error": "In our tests of r²SCAN on insulators without moments, the highest optical frequency at Γ, without any longitudinal shift, was typically 1.3% from the measured one (91 crystals) and the entropy at 298 K 1.2% (62), with nine in ten within about 6 and 4%, but one soft polar mode was 30% too low."}, "notes": ["The force constants are from frozen waves at 8 distinct wavevectors, on a superlattice that is at least 16 Å across.", "The LO–TO splitting is from Born charges and ε∞ found by perturbation theory in our DFT code with r²SCAN.", "The optical frequencies at Γ are without the shift of the longitudinal modes.", "The sums over the modes are given whether or not the crystal survives to each temperature, and leave out anharmonicity and thermal expansion.", "The sums also lack the part of the 4f electrons that are held in the core.", "An instability between the calculated wavevectors could be missed, as could a weak one to a uniform strain.", "The Debye temperature is that of a Debye spectrum with the same mean frequency, and can lie far from the usual one, which rests on the sound waves.", "The dispersion's lines are in the reciprocal axes of the conventional cell, and run from Γ up to the wave that doubles the primitive cell. A point with * is interpolated, which is least sure for the lowest branches, and can make a real mode imaginary. At ζ = 0 the longitudinal modes have their shift for that direction.", "Our tests of these vibrations against measurement had no crystal with a partly filled 4f shell in the core.", "The values leave out spin–orbit coupling.", "The remaining notes are on the crystal's structure and ground state.", "Pr is calculated as trivalent, with its 4f electrons held in the core, so their moment and levels are left out. Its PAW file is pslibrary's, regenerated with an added f projector that was set by agreement with VASP.", "Pr's filled 4f level can really lie above the anions' bands, and narrow the gap greatly.", "The gap in r²SCAN is usually too narrow, unless a real 4f level lies inside it.", "The ground state's values with spin–orbit coupling are our DFT code's without it, plus the changes that VASP finds in r²SCAN, since our DFT code can't add it with our PAW files that hold 4f electrons in the core."], "values": {"has_imaginary_modes": false, "highest_frequency_cm-1": 853, "optical_frequencies_at_gamma_cm-1": [68, 78, 84, 84, 101, 101, 119, 119, 121, 145, 145, 147, 150, 150, 163, 164, 177, 177, 188, 190, 190, 236, 236, 236, 243, 252, 256, 256, 263, 291, 291, 344, 344, 347, 347, 383, 383, 383, 428, 484, 523, 553, 557, 579, 579, 587, 587, 719, 735, 821, 825], "highest_longitudinal_frequency_at_gamma_cm-1": 853, "frequencies_at_zone_boundary_cm-1": {"M": [35, 35, 84, 84, 100, 100, 104, 104, 115, 115, 122, 122, 132, 132, 132, 132, 168, 168, 176, 176, 200, 200, 233, 233, 242, 242, 259, 259, 275, 275, 275, 275, 280, 280, 359, 359, 383, 383, 386, 386, 472, 472, 477, 477, 563, 563, 615, 615, 615, 615, 703, 703, 818, 818], "Z": [38, 38, 64, 64, 70, 75, 101, 104, 104, 113, 113, 117, 144, 144, 146, 150, 150, 163, 163, 163, 168, 192, 205, 205, 241, 241, 243, 247, 247, 247, 252, 262, 307, 307, 334, 334, 349, 349, 382, 382, 434, 437, 486, 523, 552, 558, 579, 579, 587, 587, 738, 753, 822, 853], "A": [56, 56, 60, 60, 101, 101, 103, 103, 114, 114, 117, 117, 126, 126, 136, 136, 161, 161, 179, 179, 218, 218, 233, 233, 234, 234, 240, 240, 275, 275, 285, 285, 306, 306, 357, 357, 362, 362, 400, 400, 472, 472, 475, 475, 564, 564, 613, 613, 613, 613, 703, 703, 820, 820], "R": [58, 58, 68, 68, 81, 81, 97, 97, 112, 112, 115, 115, 143, 143, 146, 146, 168, 168, 173, 173, 205, 205, 214, 214, 233, 233, 246, 246, 247, 247, 266, 266, 325, 325, 345, 345, 357, 357, 380, 380, 442, 442, 515, 515, 544, 544, 574, 574, 638, 638, 720, 720, 824, 824], "X": [61, 61, 63, 63, 71, 71, 109, 109, 115, 115, 123, 123, 140, 140, 147, 147, 167, 167, 180, 180, 208, 208, 211, 211, 242, 242, 248, 248, 250, 250, 252, 252, 316, 316, 331, 331, 357, 357, 391, 391, 442, 442, 515, 515, 544, 544, 574, 574, 656, 656, 714, 714, 821, 821]}, "dispersion_cm-1": {"(ζ, 0, 0)": {"ζ = 0": [0, 0, 0, 68, 78, 84, 84, 101, 102, 119, 119, 121, 145, 147, 150, 150, 163, 164, 165, 177, 182, 188, 190, 190, 236, 236, 241, 243, 252, 257, 257, 263, 291, 294, 344, 347, 347, 383, 383, 383, 428, 456, 484, 523, 553, 557, 579, 587, 587, 674, 719, 735, 821, 825], "ζ = 1/4*": [35, 35, 66, 67, 73, 79, 102, 104, 105, 113, 119, 119, 135, 147, 147, 153, 166, 172, 178, 179, 196, 196, 197, 203, 232, 235, 241, 242, 252, 256, 259, 260, 301, 306, 340, 344, 348, 366, 373, 416, 418, 454, 493, 528, 539, 561, 570, 582, 615, 673, 716, 726, 820, 823], "ζ = 1/2": [61, 61, 63, 63, 71, 71, 109, 109, 115, 115, 123, 123, 140, 140, 147, 147, 167, 167, 180, 180, 208, 208, 211, 211, 242, 242, 248, 248, 250, 250, 252, 252, 316, 316, 331, 331, 357, 357, 391, 391, 442, 442, 515, 515, 544, 544, 574, 574, 656, 656, 714, 714, 821, 821]}, "(ζ, ζ, 0)": {"ζ = 0": [0, 0, 0, 68, 78, 84, 84, 101, 102, 119, 119, 121, 145, 147, 150, 150, 163, 164, 165, 177, 182, 188, 190, 190, 236, 236, 241, 243, 252, 257, 257, 263, 291, 294, 344, 347, 347, 383, 383, 383, 428, 456, 484, 523, 553, 557, 579, 587, 587, 674, 719, 735, 821, 825], "ζ = 1/4": [45, 59, 60, 69, 91, 95, 100, 101, 105, 110, 113, 122, 131, 142, 143, 153, 162, 173, 177, 187, 194, 211, 216, 222, 224, 239, 240, 244, 255, 256, 263, 269, 285, 311, 326, 354, 363, 367, 401, 408, 414, 469, 480, 524, 537, 570, 572, 604, 608, 661, 712, 718, 819, 822], "ζ = 1/2": [35, 35, 84, 84, 100, 100, 104, 104, 115, 115, 122, 122, 132, 132, 132, 132, 168, 168, 176, 176, 200, 200, 233, 233, 242, 242, 259, 259, 275, 275, 275, 275, 280, 280, 359, 359, 383, 383, 386, 386, 472, 472, 477, 477, 563, 563, 615, 615, 615, 615, 703, 703, 818, 818]}, "(0, 0, ζ)": {"ζ = 0": [0, 0, 0, 68, 84, 84, 101, 101, 115, 119, 119, 121, 145, 145, 147, 150, 150, 163, 164, 177, 177, 190, 190, 196, 236, 236, 236, 252, 254, 257, 257, 263, 291, 291, 344, 344, 347, 347, 383, 383, 428, 442, 484, 523, 553, 557, 579, 579, 587, 587, 735, 757, 821, 853], "ζ = 1/4*": [23, 23, 44, 71, 75, 75, 103, 103, 110, 116, 116, 119, 145, 145, 147, 150, 150, 163, 166, 168, 168, 193, 200, 200, 238, 238, 240, 251, 252, 252, 252, 262, 299, 299, 339, 339, 348, 348, 382, 382, 430, 441, 485, 523, 552, 557, 579, 579, 587, 587, 736, 755, 822, 853], "ζ = 1/2": [38, 38, 64, 64, 70, 75, 101, 104, 104, 113, 113, 117, 144, 144, 146, 150, 150, 163, 163, 163, 168, 192, 205, 205, 241, 241, 243, 247, 247, 247, 252, 262, 307, 307, 334, 334, 349, 349, 382, 382, 434, 437, 486, 523, 552, 558, 579, 579, 587, 587, 738, 753, 822, 853]}}, "density_of_states": {"bin_width_cm-1": 50, "percent_of_modes": [2, 10, 17, 10, 14, 8, 6, 7, 3, 3, 4, 6, 3, 0, 4, 0, 4, 0]}, "mean_frequency_cm-1": 305, "mean_frequency_by_element_cm-1": {"K": 103, "Na": 229, "Pr": 139, "Ta": 190, "O": 417}, "debye_temperature_of_the_mean_frequency_K": 585, "widest_gap_cm-1": 61, "branch_groups": [{"branches": 50, "range_cm-1": [0, 674], "kinetic_energy_percent": {"O": 52, "K": 12, "Na": 12, "Pr": 12, "Ta": 12}}, {"branches": 2, "range_cm-1": [703, 757], "kinetic_energy_percent": {"O": 93}}, {"branches": 2, "range_cm-1": [818, 853], "kinetic_energy_percent": {"O": 96}}], "zero_point_energy_meV_per_atom": 56.7, "vibrational_free_energy_meV_per_atom": {"50 K": 56, "100 K": 54, "200 K": 41, "298 K": 20, "600 K": -82, "1000 K": -274}, "vibrational_entropy_J_per_K_mol_atoms": {"50 K": 2.3, "100 K": 7.3, "200 K": 16.8, "298 K": 24.3, "600 K": 39.7, "1000 K": 52.0}, "isochoric_heat_capacity_J_per_K_mol_atoms": {"50 K": 4.5, "100 K": 10.4, "200 K": 17.0, "298 K": 20.2, "600 K": 23.5, "1000 K": 24.4}, "isochoric_specific_heat_at_298_K_J_per_g_K": 0.392, "mean_on_site_force_constant_N_per_m": {"K": 29, "Na": 74, "Pr": 198, "Ta": 688, "O": 202}, "rms_displacement_along_one_axis_at_298_K_Å": {"K": 0.16, "Na": 0.095, "Pr": 0.074, "Ta": 0.068, "O": 0.098}, "rms_displacement_along_one_axis_at_0_K_Å": {"K": 0.069, "Na": 0.059, "Pr": 0.033, "Ta": 0.029, "O": 0.059}, "rms_displacement_by_axis_at_298_K_Å": {"K": {"c": 0.207, "perpendicular to c": 0.13}, "Na": {"c": 0.093, "perpendicular to c": 0.096}, "Pr": {"c": 0.083, "perpendicular to c": 0.068}, "Ta": {"c": 0.066, "perpendicular to c": 0.069}, "O": {"c": 0.109, "perpendicular to c": 0.091}}}, "structure": {"origin_choice": 2, "cell": {"a": 5.771, "c": 8.261}, "sites": [["K", "2a", 0.75, 0.25, 0], ["Na", "2c", 0.25, 0.25, 0.2406], ["Pr", "2b", 0.75, 0.25, 0.5], ["Ta", "2c", 0.25, 0.25, 0.7447], ["O", "2c", 0.25, 0.25, 0.9672], ["O", "8j", 0.0209, 0.0209, 0.6745]], "relaxed_in": "r²SCAN", "starting_structure": "a calculated one from the Materials Project"}, "ground_state": {"method": "r²SCAN", "program": "our DFT code", "energy_above_hull_meV_per_atom": 0, "magnetic_order_without_4f_moments": "none"}, "notes_on_the_results": {"notes": ["The zone's boundary is listed only where a wave doubles the cell. The softest mode there has 58% of its kinetic energy on K, 19% on O and 13% on Ta. K moves furthest."]}, "run_times": {"this_property": ["Our DFT code, r²SCAN single point, 15 runs (18 atoms, 32 k-points): 14 to 22 s each on 4 vCPUs (AMD EPYC), summing to 4.8 min.", "Our DFT code, r²SCAN single point, 49 runs: from 12 s (36 atoms, 16 k-points) to 42 s (72 atoms, 8 k-points) on 16 vCPUs (AMD EPYC), summing to 17 min.", "Our DFT code, r²SCAN DFPT permittivity and Born charges with their ground state (18 atoms, 36 k-points): 51 s on 16 vCPUs (AMD EPYC).", "phonopy, phonon spectrum and thermal properties from given force constants (18 atoms): 3 s on 4 vCPUs (AMD EPYC).", "phonopy, phonon density of states from given force constants (18 atoms): 2 s on 4 vCPUs (AMD EPYC).", "phonopy, phonon dispersion from given force constants (18 atoms): 2 s on 4 vCPUs (AMD EPYC).", "Together these used 5.1 vCPU-hours."]}}